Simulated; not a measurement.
{"formula": "K2MnGeSe4", "space_group": "I-42m", "property": "relaxed structure and formation energy", "method": {"name": "r²SCAN+rVV10", "program": "dft"}, "notes": ["A learned potential took the relaxation's first steps, and DFT finished it. No distortion of lower symmetry was looked for, except any that an order of spins or orbitals brings, so the crystal may be unstable against one.", "The hull is built from a list of measured and predicted phases of these elements, in the same method. Most of those were relaxed by a learned potential and then loosely by DFT, which in a few left the potential's cell as it was.", "In our tests the cohesive energies of 22 transition metals missed by 0.4 eV per atom on average, and a compound carries its elements' errors in proportion.", "Our list of phases has no other structure of this formula, so none was compared.", "Its gap is called direct or indirect in the zone of the magnetic cell, which is twice as large as the crystal's primitive cell and folds its bands.", "Without a U, the gap in r²SCAN+rVV10 of a compound with moments on an open d shell can be several times too narrow.", "r²SCAN+rVV10 can choose the wrong magnetic order, or give one to a crystal that really has none."], "structure": {"cell": {"a": 7.953, "c": 6.614}, "sites": [["K", "4c", 0, 0.5, 0], ["Mn", "2a", 0, 0, 0], ["Ge", "2b", 0, 0, 0.5], ["Se", "8i", 0.1639, 0.1639, 0.2722]], "relaxed_in": "r²SCAN+rVV10", "before_relaxation": {"source": "a calculated one from the Alexandria database", "space_group": "I-42m", "cell": {"a": 8.145, "c": 6.703}, "sites": [["K", "4c", 0, 0.5, 0], ["Mn", "2a", 0, 0, 0], ["Ge", "2b", 0, 0, 0.5], ["Se", "8i", 0.1608, 0.1608, 0.2698]]}}, "values": {"formation_energy_eV_per_atom": -1.004, "energy_above_hull_meV_per_atom": 0, "cohesive_energy_eV_per_atom": 3.53, "band_gap_eV": 1.8, "gap_is_direct": false, "least_direct_gap_eV": 1.86, "density_g_per_cm3": 4.14, "volume_Å3_per_atom": 26.15, "magnetic_order": "antiferromagnetic", "kind_of_order_is_decided_in_this_method": true, "net_moment_μB_per_formula_unit": 0.0, "dimensions_of_bonding": 3, "is_polar": false, "nearest_neighbours_Å": {"Ge–Se": 2.38, "Mn–Se": 2.58, "K–K": 3.31}, "neighbours": {"K": "2 K at 3.31 Å and 8 Se (4 at 3.33 and 4 at 3.48 Å)", "Mn": "4 Se at 2.58 Å [MnSe₄ tetrahedron, angles 91 to 119°]", "Ge": "4 Se at 2.38 Å [GeSe₄ tetrahedron, angles 101 to 114°]", "Se": "1 Ge at 2.38 Å, 1 Mn at 2.58 Å (Ge–Se–Mn 84°) and 4 K (2 at 3.33 and 2 at 3.48 Å)"}, "shortest_distances_of_other_pairs_Å": {"Mn–Ge": 3.31, "K–Mn": 3.98, "K–Ge": 3.98}, "lowest_mixture_of_other_formulas": [{"formula": "K4Ge3Se8", "space_group": "Ccce", "share_of_atoms": 0.625, "formation_energy_eV_per_atom": -0.884, "structure_is_by_analogy": true}, {"formula": "K2Mn3Se4", "space_group": "Ibam", "share_of_atoms": 0.375, "formation_energy_eV_per_atom": -1.179, "structure_is_by_analogy": true}], "energy_above_that_mixture_meV_per_atom": -9}, "notes_on_the_results": {"notes": ["Through its 4 Se, Mn shares edges with 2 Ge. Through its 4 Se, Ge shares edges with 2 Mn. That count leaves out K.", "The formation energy is relative to bcc K, antiferromagnetic δ-Mn (lower in r²SCAN+rVV10 than its usual form), diamond Ge and trigonal Se."], "on_the_method": {"known_error": "On compounds with a large volume per atom in our tests, it missed measured formation enthalpies by 0.06 eV per atom and volumes by 1.7% on average. Its competing phases and elements may have used any of our builds. Put on one zero, their energies agreed within 0.13 meV per atom in nine of ten, but about one magnetic run in fifty ended in another state."}}, "run_times": {"relaxation_and_ground_state": ["The learned potential PET-OMat, first guess at the structure, which DFT may not use (8 atoms): 9 s on 4 vCPUs (AMD EPYC).", "r²SCAN+rVV10 single point, 8 runs (spin-polarised): from 11 s (8 atoms, 3×3×3 k-mesh, light settings) to 37 s (8 atoms, 192 k-points) on 4 vCPUs (Intel Xeon), summing to 3.0 min.", "r²SCAN+rVV10 single point (16 atoms, 108 k-points, spin-polarised): 35 s on 16 vCPUs (Intel Xeon).", "r²SCAN+rVV10 relaxation (8 atoms, 45 k-points, spin-polarised, 6 steps): 31 s on 4 vCPUs (Intel Xeon).", "r²SCAN+rVV10 single point with band energies, 2 runs (16 atoms, 108 k-points, spin-polarised): 42 s (bands at 43 k-points) and 74 s (bands at 30 k-points) on 16 vCPUs (Intel Xeon).", "Together these used 55 vCPU-minutes."]}}